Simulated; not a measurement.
{"formula": "Li2SrSiTe4", "space_group": "I-42m", "property": "electric field gradients and quadrupole couplings", "method": {"name": "r²SCAN+rVV10", "program": "dft", "known_error": "In our tests on 74 crystals, 83 quadrupole couplings of various elements lay typically 10% from the measured ones, and within 25% four times in five, though small ones can be far off."}, "notes": ["The gradients are for atoms at rest. Vzz is the tensor's principal value of largest size. A coupling is the size of eQVzz/h, for the isotope's tabulated quadrupole moment Q (Stone, IAEA, INDC(NDS)-0833, 2021).", "Spin–orbit coupling is left out, which can move the gradients at and beside Te. In our tests it moved some heavy elements' by next to nothing, and Bi's in Bi₂Se₃ by over half.", "The remaining notes are on the crystal's structure and ground state.", "Without spin–orbit coupling, a narrow gap in r²SCAN+rVV10 of a compound of Sb, Te, Hg or Tl can be too wide as well as too narrow."], "values": {"sites": {"Li": {"Vzz_1e21_V_per_m2": 0.149, "asymmetry": 0.0, "Vzz_axis": "along c", "isotope": "7Li", "quadrupole_coupling_size_MHz": 0.144, "highest_NQR_line_MHz": 0.072}, "Sr": {"Vzz_1e21_V_per_m2": -1.03, "asymmetry": 0.0, "isotope": "87Sr", "quadrupole_coupling_size_MHz": 7.59, "highest_NQR_line_MHz": 1.27}, "Si": {"Vzz_1e21_V_per_m2": 0.36, "asymmetry": 0.0}, "Te": {"Vzz_1e21_V_per_m2": 46.4, "asymmetry": 0.14}}}, "structure": {"cell": {"a": 7.452, "c": 8.541}, "sites": [["Li", "4d", 0, 0.5, 0.25], ["Sr", "2a", 0, 0, 0], ["Si", "2b", 0, 0, 0.5], ["Te", "8i", 0.1967, 0.1967, 0.3342]], "relaxed_in": "r²SCAN+rVV10", "starting_structure": "a calculated one, made by putting other elements into a structure from the Materials Project or the Crystallography Open Database and relaxing it with the learned potential PET-OMat"}, "ground_state": {"method": "r²SCAN+rVV10", "program": "dft", "energy_above_hull_meV_per_atom": 0, "magnetic_order": "none"}, "run_times": {"this_property": ["r²SCAN+rVV10 single point with electric field gradients (8 atoms, 192 k-points): 24 s on 4 vCPUs (Intel Xeon)."]}}